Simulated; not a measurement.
{"formula": "Ac3NpO6Cl3", "space_group": "P6_3/m", "property": "effective masses", "method": {"name": "r²SCAN without spin–orbit coupling or phonons, as the bare bands' conductivity masses, averaged over each edge's carriers at 300 K", "program": "The DFT code and BoltzTraP2 26.3.1"}, "notes": ["A carrier's mass is the harmonic mean over directions.", "The distance to the next band is the least at one k-point, among the states within 0.1 eV of the edge.", "The moments are held in their order, which a real crystal may have lost at 300 K. Another order, even of nearly the same energy, can halve or double a heavy mass.", "In reality an actinide's 5f bands are much changed by spin–orbit coupling and by correlation, which are left out, so the figures for any edge that is made of them are only a rough guide.", "The remaining notes are on the crystal's structure and ground state.", "A partly filled 5f shell has several states in r²SCAN, and a calculation can end in one that is up to 0.1 eV per atom above the lowest, with another gap and another ranking of the magnetic orders.", "The ground state's moments on neptunium are the spins alone, without the orbital moments that spin–orbit coupling brings. The real moments on neptunium, and their order, may be quite different, or they may vanish.", "r²SCAN puts the filled 5f levels of neptunium too high and the empty ones too low, so the real gap may be much wider than r²SCAN's, as it was by 1.5 to 2 eV in our tests of three dioxides.", "r²SCAN can choose the wrong magnetic order, or give one to a crystal that really has none."], "caution": "Some of these results are doubtful; see the notes after them.", "structure": {"cell": {"a": 9.794, "c": 5.732}, "sites": [["Ac", "6h", 0.4026, 0.0897, 0.25], ["Np", "2c", "1/3", "2/3", 0.25], ["O", "12i", 0.1584, 0.5219, 0.014], ["Cl", "6h", 0.0529, 0.8075, 0.25]], "relaxed_in": "r²SCAN", "starting_structure": "a guess, made by putting other elements into another crystal's structure, and relaxing or resizing it with learned potentials"}, "values": {"electron_mass_mₑ": 4.5, "electron_masses_by_direction_mₑ": {"in the ab plane": 17, "along c": 1.8}, "electron_density_of_states_mass_mₑ": 4.2, "effective_density_of_conduction_states_at_300_K_per_cm3": 2.2e+20, "conduction_bottom_at": "A", "distance_to_the_next_conduction_band_of_its_spin_eV": 0.22, "hole_mass_mₑ": 12, "hole_masses_by_direction_mₑ": {"in the ab plane": 23, "along c": 6.5}, "hole_density_of_states_mass_mₑ": 9.4, "effective_density_of_valence_states_at_300_K_per_cm3": 7.2e+20, "valence_top_at": "H", "distance_to_the_next_valence_band_of_its_spin_eV": 0.74}, "ground_state": {"method": "r²SCAN", "program": "dft", "energy_above_hull_meV_per_atom": 0, "magnetic_order": "antiferromagnetic", "kind_of_order_is_decided_in_this_method": false}, "notes_on_the_results": {"notes": ["The gap of these bands, 1.45 eV, is well under HSE06's, 3.25, so their edges may be other states than the real ones, or have other shapes.", "The remaining notes are on the crystal's structure and ground state.", "The magnetic order is undecided, since the lowest states are too close to rank with confidence."], "on_the_method": {"known_error": "We have no test on magnets or on bands as narrow as its electrons' and holes', whose masses depend strongly on the functional, and whose real carriers often hop as small polarons."}}, "run_times": {"this_property": ["r²SCAN single point with band energies, 4 runs (26 atoms, 112 k-points, spin-polarised): from 73 s (bands at 20 k-points) to 5.2 min (bands at 320 k-points) on 16 vCPUs (AMD EPYC), summing to 13 min.", "BoltzTraP2, band interpolation and Boltzmann transport (26 atoms, 14 bands, 69 irreducible k-points): 3 s on 4 vCPUs (Intel Xeon).", "Together these used 3.6 vCPU-hours."]}}